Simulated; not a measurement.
{"formula": "La3Si2O7Cl3", "space_group": "P2_1", "property": "spontaneous polarisation and its reversal", "method": {"name": "r²SCAN, by the Berry phase along a path from a relaxed non-polar structure, at 0 K", "program": "The DFT code, with our own scripts for that structure, the path, the branch and the barrier", "known_error": "The error of these figures isn't known, since our tests against measurement counted no such run."}, "notes": ["Of six far references that were found, DFT was given only the two that a learned potential, PET-OMat, chose after relaxing each itself. No value here is the potential's.", "References were sought only in the crystal's primitive cell. An antipolar order that needs a larger cell wasn't tried, and could lie far lower, even below the crystal.", "The search can miss a real ferroelectric, as in our tests it did NaNO₂, which reverses by turning its groups.", "The remaining notes are on the crystal's structure and ground state.", "The gap in r²SCAN is typically 20 to 30% too narrow, by our tests."], "caution": "Some of these results are doubtful; see the notes after them.", "structure": {"cell": {"a": 5.382, "b": 12.168, "c": 7.929, "beta": 108.82}, "sites": [["La", "2a", 0.0229, 0, 0.4213], ["La", "2a", 0.2878, 0.9745, 0.9707], ["La", "2a", 0.4359, 0.2535, 0.2999], ["Si", "2a", 0.217, 0.6611, 0.9347], ["Si", "2a", 0.3903, 0.5494, 0.3156], ["O", "2a", 0.0884, 0.1226, 0.129], ["O", "2a", 0.1008, 0.5075, 0.3072], ["O", "2a", 0.2698, 0.7876, 0.9021], ["O", "2a", 0.359, 0.5935, 0.811], ["O", "2a", 0.377, 0.6219, 0.1381], ["O", "2a", 0.4125, 0.9487, 0.6966], ["O", "2a", 0.4474, 0.1112, 0.5031], ["Cl", "2a", 0.0122, 0.75, 0.4937], ["Cl", "2a", 0.1593, 0.3743, 0.9405], ["Cl", "2a", 0.4583, 0.8803, 0.3362]], "relaxed_in": "r²SCAN", "starting_structure": "a measured one from the Crystallography Open Database"}, "values": {"spontaneous_polarisation_μC_per_cm2": null, "switching_barrier_upper_bound_meV_per_atom": null, "polar_well_depth_upper_bound_meV_per_atom": null, "ideal_switching_field_upper_bound_MV_per_cm": null}, "ground_state": {"method": "r²SCAN", "program": "dft", "energy_above_hull_meV_per_atom": 0, "magnetic_order": "none"}, "notes_on_the_results": {"notes": ["Those differ slightly, which adds to the error of any difference between the runs, and can by itself fail a check.", "This run failed a check, so its figures are only in these notes, as calculated, and aren't given as values. The route that was found is so long and so high that it says little of the crystal's own polarisation.", "The polarisation came out as 14.5 μC/cm², along −b. The polarisation is the change from the reference, a non-polar structure halfway to the reversed crystal, on the one branch that the Berry phase follows over 11 points of a path from there to the crystal, which are interpolated and not relaxed. It is the charge that this route carries, and one that moves other atoms, or turns whole molecules, can give another size or the opposite sign.", "Relaxed with its symmetry held, the reference has space group C222_1, and came out 126 meV per atom above the crystal.", "With its own axes and origin, it has a = 8.955 Å, b = 9.343 Å and c = 12.313 Å, with La at 4a (0.003, 0, 0), La at 8c (0.2194, 0.291, 0.2249), Si at 8c (0.1197, 0.3465, 0.4678), O at 4a (0.4517, 0, 0), O at 8c (0.017, 0.2674, 0.3741), O at 8c (0.1325, 0.2305, 0.5659), O at 8c (0.2189, 0.1134, 0.9136), Cl at 4b (0, 0.9739, 0.25) and Cl at 8c (0.1754, 0.4332, 0.8504).", "From the reference to the crystal, the crystal's sites move along the polarisation by La1 +1.20, La2 −1.22, La3 +0.86, Si1 −0.36, Si2 +0.21, O1 −0.29, O2 −0.42, O3 −0.76, O4 −0.74, O5 +0.77, O6 +0.78, O7 +0.65, Cl1 +1.20, Cl2 −1.53 and Cl3 +0.84 Å, measured from the mean of the O atoms. The largest shift in any direction is 2.07 Å, of Cl.", "Barrier to reversal: at most 971 meV per atom, at 40% of the way from the crystal to the reference. The points between the two are interpolated and not relaxed, so the hump may be far smaller or absent on a better path, and another route could be easier. Without the hump, the barrier would be the reference's own height.", "No switching field is given, since the polarisation, as interpolated over 8 even steps, grows only slowly along part of the path, or falls there.", "The path has a gap at every point that was calculated, and the reference's is 4.38 eV.", "Another reference, in space group P222_1, lies 757 meV per atom above the crystal. It gives no polarisation, since on the way to it the gap closes, or falls under 0.15 eV, in r²SCAN (whose gaps are usually too narrow).", "The search found only far references, which take a large shear, or a shift of over 1.2 Å for some atom or 0.56 Å as a root mean square. A real crystal may well not switch by so long a route.", "A path with a barrier of over 300 meV per atom doesn't show that a field could reverse the crystal."]}, "run_times": {"this_property": ["The learned potential PET-OMat, screening of polarisation-switching paths (30 atoms, 6 paths): 48 s on 4 vCPUs (AMD EPYC).", "r²SCAN relaxation, 4 runs (30 atoms): from 9 s (24 k-points, 2 steps) to 61 s (24 k-points, 16 steps) on 16 vCPUs (Intel Xeon), summing to 1.9 min.", "r²SCAN single point, 2 runs (30 atoms, 72 k-points): 17 to 21 s each on 16 vCPUs (Intel Xeon).", "r²SCAN single point with band energies, 6 runs (30 atoms): from 17 s (24 k-points, bands at 13 k-points) to 35 s (18 k-points, bands at 42 k-points) on 16 vCPUs (Intel Xeon), summing to 2.4 min.", "r²SCAN single point with Berry-phase polarisation (30 atoms, 50 k-points): 35 s on 4 vCPUs (Intel Xeon).", "r²SCAN single point with Berry-phase polarisation, 25 runs (30 atoms): from 14 s (50 k-points) to 41 s (72 k-points) on 16 vCPUs, summing to 11 min.", "r²SCAN single point with Berry-phase polarisation (30 atoms, 72 k-points): 2.2 min on 16 vCPUs (Intel Xeon).", "r²SCAN single point with Berry-phase polarisation, stopped by an error, 2 runs (30 atoms, 72 k-points): 3.4 to 8.7 min each on 16 vCPUs (Intel Xeon).", "Together these used 8.1 vCPU-hours."]}}